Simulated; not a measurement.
{"formula": "LaAgW2O8", "space_group": "C2/m", "property": "surface energy and band edges", "of": {"face": "(1 1 0)", "termination": "O, with O at 0.64 Å and LaAgO2 at 0.88 Å beneath it as cut"}, "method": {"name": "r²SCAN on a slab, with HSE06 for the band edges that are marked so", "program": "dft", "known_error": "In our tests on ten faces, ionisation energies were on average 0.4 eV off in HSE06 and 0.8 in r²SCAN, and up to 1.1 and 1.7 too low (MgO), and seven faces' affinities 0.3 and 0.4 eV off on average, and up to 0.9 and 1.2; the surface energy is untested."}, "notes": ["The band edges are the crystal's own, and leave out the face's states in the gap.", "The cut breaks 7.9 La–O (2.41 to 2.68 Å) and 3.9 Ag–O (2.35 Å) bonds per nm², besides 3.9 Ag–O (2.94 Å) contacts, for the two new faces together.", "The slab is bare and stoichiometric. A learned potential (PET-OMat) chose its cut and starting positions, from which r²SCAN relaxed it, with its middle held. A reconstruction may have been missed.", "The values leave out spin–orbit coupling.", "The remaining notes are on the crystal's structure and ground state.", "r²SCAN puts Cu's and Ag's filled d levels too high, so such a compound's gap is typically 0.8 to 1.5 eV too narrow, and can close."], "values": {"surface_energy_J_per_m2": 0.5, "ionisation_energy_eV": 6.44, "electron_affinity_eV": 3.19, "ionisation_energy_hse06_eV": 7.28, "electron_affinity_hse06_eV": 2.82, "gap_at_face_eV": 3.06, "filled_surface_states_above_valence_top_eV": 0.19, "tensile_surface_stress_averaged_over_directions_N_per_m": 0.4, "outer_atoms_move_out_from_slab_middle_A": {"O": -0.09}}, "structure": {"cell": {"a": 10.297, "b": 11.145, "c": 7.402, "beta": 128.67}, "sites": [["Ag", "4i", 0.197, 0, 0.5143], ["La", "4g", 0, 0.1983, 0], ["W", "4h", 0, 0.3389, 0.5], ["W", "4i", 0.2892, 0, 0.0262], ["O", "4i", 0.0609, 0, 0.8595], ["O", "4i", 0.4817, 0, 0.6635], ["O", "8j", 0.0516, 0.2416, 0.3652], ["O", "8j", 0.1799, 0.3765, 0.095], ["O", "8j", 0.2204, 0.3799, 0.756]], "relaxed_in": "r²SCAN", "starting_structure": "a guess, made by putting other elements into another crystal's structure, and relaxing or resizing it with learned potentials", "slab": {"atoms": 72, "thickness_A": 19.6, "surface_cell": {"a": 7.4, "b": 7.59, "gamma": 64.9}}}, "ground_state": {"method": "r²SCAN", "program": "dft", "energy_above_hull_meV_per_atom": 0, "magnetic_order": "none"}, "run_times": {"this_property": ["The learned potential PET-OMat, first guess at the structure, which DFT may not use (24 atoms): 11 s on 4 vCPUs (AMD EPYC).", "The learned potential PET-OMat, screening and relaxations of candidate slabs, 4 runs: from 2.5 min (at most 128 atoms, 1 face) to 18 min (at most 128 atoms, 14 faces) on 16 vCPUs, summing to 30 min.", "r²SCAN relaxation in a fixed cell, 8 runs (cell with vacuum): from 17 s (48 atoms, 6 k-points, 7 steps) to 87 s (72 atoms, 9 k-points, 8 steps) on 16 vCPUs, summing to 6.6 min.", "r²SCAN single point, 11 runs (cell with vacuum): from 5 s (48 atoms, 4 k-points) to 49 s (72 atoms, 9 k-points) on 16 vCPUs, summing to 3.0 min.", "r²SCAN single point, 4 runs: from 16 s (24 atoms, 36 k-points) to 31 s (48 atoms, 4 k-points, cell with vacuum) on 4 vCPUs (Intel Xeon), summing to 1.7 min.", "r²SCAN single point with band energies, 4 runs (72 atoms, 9 k-points, bands at 20 k-points, cell with vacuum): 36 to 96 s each on 16 vCPUs, summing to 4.0 min.", "r²SCAN single point with band energies, 2 runs (24 atoms, bands at 1 k-point): 11 s (16 k-points) and 12 s (3×3×3 k-mesh) on 4 vCPUs (Intel Xeon).", "HSE06 single point with band energies (24 atoms, 16 k-points, bands at 1 k-point): 11 s on 16 vCPUs (AMD EPYC).", "HSE06 single point, 4 runs (48 atoms, 4 k-points, cell with vacuum): 29 s to 2.0 min each on 16 vCPUs, summing to 3.7 min.", "Together these used 13 vCPU-hours.", "These runs were for 4 cuts of its faces together."]}}